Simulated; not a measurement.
{"formula": "Rb2K4Co2O5", "space_group": "P4_2/mnm", "property": "band gap", "method": {"name": "HSE06, without phonons or spin–orbit coupling", "program": "dft", "known_error": "In our tests on 44 magnetic insulators of 3d metals, HSE06 missed the measured gap, mostly an edge of absorption, by 0.7 eV on average, and was usually too wide."}, "notes": ["Excitations within a partly filled d shell can absorb light far below this gap.", "The remaining notes are on the crystal's structure and ground state.", "r²SCAN+U can choose the wrong magnetic order, or give one to a crystal that really has none."], "structure": {"cell": {"a": 6.684, "c": 11.768}, "sites": [["Rb", "4f", 0.3147, 0.3147, 0], ["K", "4d", 0, 0.5, 0.25], ["K", "4e", 0, 0, 0.221], ["Co", "4g", 0.2043, 0.7957, 0], ["O", "2a", 0, 0, 0], ["O", "8j", 0.2167, 0.2167, 0.3589]], "relaxed_in": "r²SCAN+U (U = 2.3 eV on Co)", "starting_structure": "a calculated one from the Materials Project"}, "values": {"band_gap_eV": 2.86, "gap_type": "direct", "valence_top_at": "Γ", "conduction_bottom_at": "Γ", "least_direct_gap_eV": 2.86, "sizes_of_the_largest_moments_within_atomic_spheres_μB": {"Co": 2.39, "O": 0.16}}, "ground_state": {"method": "r²SCAN+U", "program": "dft", "energy_above_hull_meV_per_atom": 0, "band_gap_eV": 2.07, "magnetic_order": "antiferromagnetic"}, "notes_on_the_results": {"notes": ["The valence bands are as high at X, to within 0.01 eV."]}, "run_times": {"this_property": ["HSE06 single point with band energies (26 atoms, 18 k-points, bands at 6 k-points, spin-polarised): 1.7 min on 16 vCPUs (AMD EPYC)."]}}